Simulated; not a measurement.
{"fragment": "SiOC(CH3)(CHC(CH3)(O))", "formula": "SiC5H7O2", "face": "Rh(111)", "about": "Part of a network of reactions for the thermal atomic layer deposition of Rh on itself. The slab was cut from the crystal at rev-vdW-DF2's lattice (a = 3.811 Å), and is 6.6 Å thick, with its lowest 50% of atoms held. In rev-vdW-DF2's tests of this slab with Cl, CO and an adatom, a finer k-mesh than the energies' moved an energy of adsorption by up to 0.01 eV (0.6%), a wider cell (where the site was the same) by 0.04 eV (2.1%), and more held layers by 0.06 eV (3.0%), where the percentages are of those energies' mean size. The clean slab has no moment in rev-vdW-DF2, but r²SCAN+rVV10 has a magnetic state that is 3 meV an atom lower, which isn't used.", "method": "Plane-wave PAW DFT. rev-vdW-DF2 made the structures and vibrations, from starts that learned potentials proposed, and r²SCAN+rVV10, optB88-vdW and RPBE are single points on those structures. optB88-vdW is close kin to rev-vdW-DF2, so their agreement shows little, and RPBE has no dispersion, so it binds large fragments too weakly. A star marks what is adsorbed. Each fragment is alone in its cell on a clean face, where a film that grows is crowded and rough. Energies are electronic, with no zero-point energy unless they say so. The slab is Rh64, with its lowest 32 atoms held, in a cell of 1.01 nm² by 25 Å, with a dipole correction. Its k-mesh is 2×2 shifted for structures and 3×3 shifted for energies, which are extrapolated from a Gaussian smearing of 0.2 eV. Each energy had a search for lower electronic states. rev-vdW-DF2's also tested for a magnet, and the other methods have spin only where it found one. Free molecules and solids were relaxed in rev-vdW-DF2 too, in cells and meshes of their own, and each method has one cutoff for them and the slab. Atoms count as bonded within 1.22 times the sum of their covalent radii plus 0.1 Å, and hollows of different stacking aren't told apart. Wavenumbers are with the slab held still, so by the reduced mass the stretch of a bond to one of its atoms is too low, by up to about half where that atom is much the lighter.", "search": "The learned potential PET-MAD relaxed 112 starts, which were made by docking it at random sites. It then tried 96 changes to the lowest. Another learned potential relaxed 144 more starts. DFT relaxed 5 of the proposed structures.", "known_errors": ["Against 9 binding energies of H, O and small molecules on Ru, Rh and Ir, derived from measurements, the mean absolute error was 0.33 eV (29% of the mean size) in rev-vdW-DF2, 0.49 (43%) in r²SCAN+rVV10, 0.33 (29%) in optB88-vdW and 0.29 (25%) in RPBE. In rev-vdW-DF2, all of them were too strong. RPBE's error is mostly that of NH₃ and two alkanes, which it binds too weakly or not at all. In rev-vdW-DF2, 7 differences between them of over 0.2 eV (0.61 on average) were 25% off, and 100% had the right sign. So rev-vdW-DF2 missed our pass mark (0.2 eV and 25%, with differences under 50% off and 85% right in sign). Trends between faces are barely tested. No measured case had a halogen, a precursor or a large ligand, or was on Mo or a compound.", "A random 75 early fragments were searched again, about three times as hard and from another seed. In rev-vdW-DF2 that found a state over 0.1 eV lower (3% of a mean formation energy) in 6 of them, by at most 0.8 eV. The larger ones among them had had about 50 to 65 starts on PET-MAD, where later ones have 112."], "first_starts_that_became_something_else_on_PET-MAD": {"cyclo[C(CH3)(CHC(CH3)(O))OSi]*": 26, "cyclo[C(CH3)CHC(CH3)OSiO]*": 5, "[CH3][C]([O])[CH]1[Si]2[O][C]12[CH3]*": 1, "[CH3][C]1[CH][C]2([CH3])[O][Si]2[O]1*": 1, "others": 1}, "formation_energy_eV": {"reaction": "5 CH4(g) + 2 H2O(g) + SiH4(g) → SiOC(CH3)(CHC(CH3)(O))* + 10.5 H2(g)", "rev-vdW-DF2": 2.34, "r²SCAN+rVV10": 2.59, "optB88-vdW": 2.34, "RPBE": 5.34, "range": "3.00 eV, 95% of their mean size (0.25 eV without RPBE)", "signs": "agree"}, "in_rev-vdW-DF2": {"bonded": "C to 1 Rh (×3); O to 1 Rh; Si to 4 Rh", "bonds_to_the_slab_Å": {"C5–Rh(s)": [2.19], "O6–Rh(s)": [2.06], "C7–Rh(s)": [2.18], "C9–Rh(s)": [2.22], "Si15–Rh(s)": [2.26, 2.27, 2.42, 3.03]}, "own_bonds_Å": {"C1–C5": 1.51, "C5–O6": 1.34, "C5–C7": 1.49, "C7–C9": 1.44, "C9–C10": 1.5, "C9–O14": 1.42, "O14–Si15": 1.69}, "bader_charge_e": 0.42, "bader_charges_e": {"C1": 0.02, "C5": 0.56, "O6": -0.99, "C7": -0.08, "C9": 0.4, "C10": 0.02, "O14": -1.3, "Si15": 1.55}, "work_function_eV": {"clean": 5.43, "with_it": 4.77}, "d_band_centre_of_the_bonded_atoms_when_clean_eV": -1.77, "largest_move_of_a_slab_atom_Å": 0.25, "wavenumbers_cm-1": "88 99 105 157 173 185 207 220 234 261 284 292 313 358 411 433 475 546 570 734 767 829 890 925 962 974 993 1056 1124 1199 1256 1337 1340 1350 1406 1407 1414 1421 2901 2905 2946 2981 2995 3020 3056", "poses_and_their_eV_above_it_on_the_structures_mesh": [["C to 1 Rh (×3); O to 1 Rh; Si to 4 Rh", 0.0], ["C to 1 Rh (×3); O to 1 Rh; Si to 3 Rh", 0.02], ["C to 1 Rh (×3); O to 2 Rh; Si to 3 Rh", 0.03], ["O to 1 Rh; C to 1 Rh (×2); Si to 3 Rh", 0.24]], "structure_Å": "C1 0.00 0.00 3.06; H2 0.39 0.08 4.09; H3 -0.02 -1.06 2.78; H4 -1.03 0.39 3.04; C5 0.91 0.78 2.13; O6 2.13 0.22 1.97; C7 0.79 2.26 2.18; H8 -0.22 2.62 2.42; C9 1.85 3.20 2.42; C10 3.21 2.85 2.97; H11 3.50 1.83 2.72; H12 3.96 3.56 2.60; H13 3.16 2.96 4.07; O14 1.45 4.48 2.89; Si15 1.50 5.63 1.65; Rh(s) 0.16 0.57 0.09; Rh(s) 2.87 0.55 0.07; Rh(s) 1.53 2.94 0.24; Rh(s) 0.04 5.20 -0.03; Rh(s) 2.98 5.20 -0.02; Rh(s) 1.51 7.55 0.16"}, "run_times": ["a search for a fragment's poses with the learned potential PET-MAD (79 atoms): 451 s on 16 vCPUs (AMD EPYC).", "relaxations with a learned potential, and not DFT (79 atoms): 25 s on one shared H100.", "rev-vdW-DF2 relaxation of a slab, 6 runs (64 to 79 atoms): 27 to 256 s each on 16 vCPUs (AMD EPYC).", "rev-vdW-DF2 single point on a slab, with a search for lower electronic states, 4 runs (64 to 79 atoms): 18 to 357 s each on 16 vCPUs (AMD EPYC).", "r²SCAN+rVV10 single point on a slab, with a search for lower electronic states, 2 runs (64 to 79 atoms): 101 to 143 s each on 16 vCPUs (AMD EPYC).", "optB88-vdW single point on a slab, with a search for lower electronic states, 2 runs (64 to 79 atoms): 40 to 42 s each on 16 vCPUs (AMD EPYC).", "RPBE single point on a slab, with a search for lower electronic states, 2 runs (64 to 79 atoms): 29 to 39 s each on 16 vCPUs (AMD EPYC).", "rev-vdW-DF2 force constants of an adsorbate by finite differences in the DFT code, 3 runs (79 atoms): 349 to 488 s each on 16 vCPUs (AMD EPYC)."]}